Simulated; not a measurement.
{"formula": "SrCaMnTe3", "space_group": "Cmcm", "property": "altermagnetism and spin splitting", "method": {"name": "r²SCAN+rVV10", "program": "dft", "known_error": "Its classing of a given order agreed with a second analysis for all 137 antiferromagnets in our tests, so it is as sure as the calculated order and structure."}, "notes": ["In the calculated order, spins are opposed in all of the Mn–Mn pairs at 4.45 Å and in none at 5.93 Å. The real crystal's pattern can be another.", "The values leave out spin–orbit coupling.", "The remaining notes are on the crystal's structure and ground state.", "Without a U, the gap in r²SCAN+rVV10 of a compound with moments on an open d shell can be several times too narrow.", "With spin–orbit coupling a gap in r²SCAN+rVV10 is usually too narrow, so it needn't be nearer the real one than the gap without.", "r²SCAN+rVV10 can choose the wrong magnetic order, or give one to a crystal that really has none."], "caution": "The crystal's structure or ground state is in some doubt; see the notes after the results.", "structure": {"cell": {"a": 4.447, "b": 14.626, "c": 11.74}, "sites": [["Sr", "4c", 0, 0.2426, 0.25], ["Ca", "4a", 0, 0, 0], ["Mn", "4c", 0, 0.528, 0.25], ["Te", "4c", 0, 0.9175, 0.25], ["Te", "8f", 0, 0.3572, 0.5706]], "relaxed_in": "r²SCAN+rVV10", "starting_structure": "a calculated one from the Open Quantum Materials Database"}, "values": {"is_altermagnet": false, "largest_spin_moment_within_a_sphere_μB": 4.26}, "ground_state": {"method": "r²SCAN+rVV10", "program": "dft", "energy_above_hull_meV_per_atom": 44, "magnetic_order": "antiferromagnetic"}, "notes_on_the_results": {"notes": ["It isn't an altermagnet, since a translation takes one spin's atoms to the other's, which makes the two spins' bands the same at every k-point. None of the orders that were searched is one.", "The remaining notes are on the crystal's structure and ground state.", "The ground state's band edges weren't searched for again with spin–orbit coupling, so its gap with that may be too wide."]}}